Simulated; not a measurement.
{"formula": "NiIrZn2", "space_group": "P4/mmm", "property": "Mössbauer parameters", "of": {"nucleus": "193Ir"}, "method": {"name": "r²SCAN", "program": "dft", "known_error": "These runs use's own PAW data, which differ from the ground state's."}, "notes": ["Spin–orbit coupling is left out, which can move the gradients at and beside Ir. In our tests it moved some heavy elements' by next to nothing, and Bi's in Bi₂Se₃ by over half."], "caution": "The crystal's structure or ground state is in some doubt; see the notes after the results.", "structure": {"cell": {"a": 4.075, "c": 3.056}, "sites": [["Ni", "1a", 0, 0, 0], ["Ir", "1c", 0.5, 0.5, 0], ["Zn", "2e", 0, 0.5, 0.5]], "relaxed_in": "r²SCAN", "starting_structure": "a calculated one from the Alexandria database"}, "values": {"sites": {"Ir": {"isomer_shift_mm_per_s": -0.9, "quadrupole_splitting_mm_per_s": -0.23, "Vzz_1e21_V_per_m2": -1.5, "asymmetry": 0, "Vzz_axis": "along c"}}}, "ground_state": {"method": "r²SCAN", "program": "dft", "energy_above_hull_meV_per_atom": 0, "magnetic_order": "none"}, "notes_on_the_results": {"notes": ["The parameters are for atoms at rest. Velocities are for the γ ray of 73 keV. The splitting has the sign of eQVzz, for the ground level's tabulated quadrupole moment Q of +751 mb (Stone, IAEA, INDC(NDS)-0833, 2021).", "At Ir, a coarser mesh of k-points changes the quadrupole splitting by 0.02 mm/s.", "By Löwdin's projections in the DFT code, Ir's d orbitals hold 8.54 electrons, and dxy + dx²−y² − (dxz + dyz)/2 − dz² is +0.07, with z along the axis of Vzz. These counts move charge from anions to cations, so they compare only between sites with like neighbours, and to about 0.03 electron. A positive imbalance makes Vzz more positive, but uneven p orbitals, which aren't counted, often outweigh it.", "The isomer shift is against Ir metal, from the density at the nucleus by a straight line that is fitted to the measured shifts of 7 sites. So few sites make the known error itself unsure, and five of them are complex ions, which we calculated in salts of our own choice.", "The remaining notes are on the crystal's structure and ground state.", "Learned potentials relaxed some other structures of this formula and put them higher, and DFT didn't calculate them, so one may still be lower."]}, "run_times": {"this_property": ["r²SCAN single point with electric field gradients (4 atoms, 19,600 k-points): 2.7 min on 4 vCPUs (Intel Xeon).", "r²SCAN single point with electric field gradients on a coarser k-mesh as a check (4 atoms, 7,448 k-points): 28 s on 4 vCPUs (Intel Xeon).", "r²SCAN single point (4 atoms, 3,840 k-points): 24 s on 4 vCPUs (AMD EPYC).", "Together these used 14 vCPU-minutes."]}}